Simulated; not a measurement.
{"material": "amorphous Si₅₆Al₄₄ oxynitride with 9% N", "nominal_atomic_percent": {"Al": 16.28, "N": 5.67, "O": 57.34, "Si": 20.72}, "how_its_cells_were_made": "The learned potential PET-MAD-S 1.6 cooled 6 melts of about 100 atoms (starting temperature 3800 to 4400 K) at 84 to 96 K/ps, with its pressure corrected to DFT's, to 45% of their starting temperature, and then to 300 K in a few ps. VASP, in r²SCAN+rVV10 without spin, then relaxed each glass's atoms and volume at 0 K. Springs kept the hot anions from pairing. So fast a quench leaves more disorder than a real glass has, and the composition may really crystallise or unmix.", "cell": "Number 6 of 6. One cell's values scatter about the glass's.", "atoms_in_the_cell": {"Al": 17, "N": 5, "O": 58, "Si": 20}, "structure": {"method": "A learned potential's quench, last relaxed in r²SCAN+rVV10 by our DFT code.", "cubic_cell_side_angstrom": 10.599, "positions_angstrom": {"Al": [[6.73, 0.34, 0.29], [10.47, 10.05, 0.74], [2.3, 3.18, 1.75], [9.23, 5.73, 5.4], [6.78, 0.49, 5.95], [1.51, 7.9, 9.76], [10.17, 2.16, 3.04], [2.78, 2.99, 7.64], [5.2, 7.36, 2.82], [8.42, 7.69, 1.74], [6.45, 6.59, 7.86], [7.69, 3.33, 7.01], [6.42, 5.41, 5.08], [4.24, 0.93, 8.29], [2.01, 2.27, 4.6], [4.12, 4.58, 3.85], [2.41, 5.97, 1.43]], "N": [[5.99, 6.68, 9.66], [5.42, 0.72, 4.64], [0.16, 0.55, 7.03], [3.63, 9.87, 2.88], [4.51, 9.72, 7.88]], "O": [[3.5, 7.34, 2.19], [6.8, 0.29, 7.72], [1.43, 3.79, 0.38], [1.68, 0.46, 4.66], [3.41, 1.99, 1.18], [3.31, 5.57, 5.06], [1.91, 8.96, 8.13], [6.74, 2.23, 6.04], [2.39, 6.61, 10.43], [3.0, 9.13, 5.61], [1.03, 2.9, 8.49], [6.87, 3.57, 8.53], [10.29, 4.94, 9.3], [5.48, 5.89, 3.61], [0.86, 5.79, 2.16], [10.21, 9.43, 4.88], [5.17, 0.96, 10.01], [3.12, 4.66, 7.53], [7.44, 2.04, 0.09], [5.55, 3.84, 4.75], [8.39, 8.61, 3.3], [9.83, 2.5, 10.22], [6.69, 8.21, 7.39], [5.46, 5.78, 6.62], [1.46, 2.77, 6.19], [6.09, 0.06, 1.92], [1.41, 8.74, 3.41], [2.45, 0.81, 8.14], [3.27, 4.61, 2.25], [1.24, 2.78, 3.12], [0.31, 10.3, 9.64], [4.22, 2.08, 6.74], [1.79, 9.08, 0.65], [10.1, 8.64, 1.83], [9.36, 2.92, 7.15], [8.19, 6.14, 8.47], [9.96, 1.5, 4.64], [6.36, 7.74, 1.51], [8.43, 7.43, 0.05], [8.79, 2.62, 2.14], [10.17, 6.07, 6.8], [3.49, 7.21, 7.27], [10.23, 6.99, 4.14], [7.55, 6.94, 5.06], [6.5, 9.36, 9.84], [8.6, 0.08, 0.54], [10.59, 7.48, 9.04], [4.32, 8.8, 0.32], [3.62, 2.74, 4.31], [7.82, 4.75, 5.97], [10.54, 0.97, 1.66], [5.4, 3.52, 0.23], [8.77, 6.07, 2.27], [7.69, 9.74, 5.46], [5.83, 8.73, 3.87], [7.7, 4.74, 0.12], [9.88, 4.58, 4.15], [3.68, 2.6, 9.12]], "Si": [[0.34, 3.59, 9.85], [10.34, 8.52, 3.52], [9.02, 1.71, 0.81], [5.27, 10.38, 3.27], [7.61, 6.21, 10.07], [0.19, 2.3, 7.16], [6.16, 9.49, 8.15], [1.15, 10.48, 8.3], [3.31, 8.79, 7.18], [3.74, 5.76, 6.59], [6.86, 3.49, 10.13], [10.14, 5.71, 3.01], [2.5, 9.65, 4.17], [0.06, 0.26, 5.37], [9.92, 6.21, 8.36], [5.08, 2.32, 5.28], [3.17, 8.86, 1.49], [7.38, 8.49, 4.56], [4.36, 2.31, 10.55], [5.73, 8.06, 0.0]]}}, "density": {"method": "The volume that VASP's r²SCAN+rVV10 gave after the learned potential's quench.", "known_error": "It was 4% from the measured density (root mean square) in 45 oxide glasses and dense films.", "g_per_cm3": 2.82}, "thermal_conductivity": {"method": "Calculated by the harmonic theory of Allen and Feldman, in r²SCAN+rVV10 without spin, by our plane-wave PAW DFT code. That relaxed the cell's atoms again at its volume, to 0.003 eV/Å, and found its force constants by perturbation theory, at 500 eV and Γ. They were interpolated to 4×4×4 wavevectors, with the long-ranged forces of the Born charges. A mode's diffusivity sums its couplings to the others by the heat flux, and we gave that sum's delta function a Gaussian's standard deviation of 1.6 meV, which is four spacings of the lower half of the modes. The modes have Bose–Einstein statistics, and the structure is frozen at every temperature. Anharmonicity, the long free paths of sound waves, any electrons' heat and a film's interfaces are left out.", "known_error": "It usually reads low, and it failed its check on films. For about 55 bulk oxide glasses at room temperature, it gave a median 0.8 of the measured value, and 0.65 to 1.1 for eight in ten. About a quarter of those were measured as diffusivities, which we multiplied by our own heat capacities. For 19 oxide and nitride films the median was 0.8 too, but that range was 0.5 to 1.6, and it predicted the changes between one laboratory's films no better than assuming none. In–Zn and In–Ga–Zn oxides read 0.45 to 0.75, and no oxide of Hf or Zr could be checked. Other temperatures are nearly unchecked, and the cold values can be much lower still, as Si₃N₄'s was at 100 K.", "at_300_k_w_per_m_k": 1.13, "along_x_y_and_z_at_300_k_w_per_m_k": [1.09, 1.13, 1.18], "by_temperature_w_per_m_k": {"100 K": 0.478, "150 K": 0.722, "200 K": 0.902, "250 K": 1.03, "300 K": 1.13, "400 K": 1.27, "500 K": 1.35, "600 K": 1.4}}, "dielectric_response": {"method": "Perturbation theory in r²SCAN+rVV10 by our DFT code, on a shifted 2×2×2 mesh, with the ions' part from the harmonic modes at Γ. One soft mode can dominate that part in a cell.", "known_error": "These weren't themselves checked against measurements. In 356 oxide cells both constants were a median 2% above those of a method in VASP, whose static constant erred by about 25% against measured oxides. That one was 1.6 to 1.8 times too high for five of nine films with much La or Zr, and only 0.4 to 0.6 of the four highest measured constants, those of Nb₂O₅, SrTa₂O₆, LaLuO₃ and a bismuth borate.", "electronic_dielectric_constant": 2.65, "static_dielectric_constant": 6.8, "mean_born_charges_e": {"Al": 2.82, "N": -2.01, "O": -1.76, "Si": 3.21}}, "run_times": ["r²SCAN+rVV10 relaxation, perturbation theory with a field and Allen–Feldman sums in our DFT code (100 atoms): 339 s on 16 vCPUs (AMD EPYC)."]}